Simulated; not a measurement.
{"fragment": "CoH(PF3)4", "formula": "CoP4HF12", "covered_by": "Si*, 20 in the cell, or 12.8 a nm²", "face": "CoSi(100)", "about": "Part of a network of reactions for the thermal atomic layer deposition of CoSi on itself. The slab was cut from the crystal at rev-vdW-DF2's lattice (a = 4.419 Å), and is 7.5 Å thick, with its lowest 50% of atoms held and Co and Si outermost. In rev-vdW-DF2 it had the lowest surface energy, by only 1 to 3%, of 29 endings of 6 low-index faces that aren't polar, each in its smallest cell, at chemical potentials midway between those of the film's equilibria with its two neighbouring solids. In rev-vdW-DF2's tests of this slab with Cl, CO and an adatom, a finer k-mesh than the energies' moved an energy of adsorption by up to 0.008 eV (0.5%), a wider cell (where the site was the same) by 0.005 eV (0.3%), and more held layers by 0.01 eV (0.7%), where the percentages are of those energies' mean size. The clean slab has no moment in rev-vdW-DF2, but r²SCAN+rVV10 has a magnetic state that is 20 meV an atom lower, which isn't used.", "method": "Plane-wave PAW DFT in our DFT code. rev-vdW-DF2 made the structures and vibrations, from starts that learned potentials proposed, and r²SCAN+rVV10, optB88-vdW and RPBE are single points on those structures. optB88-vdW is close kin to rev-vdW-DF2, so their agreement shows little. RPBE has no dispersion, so it binds large fragments too weakly, to the slab and to each other. A star marks what is adsorbed. Energies are electronic, with no zero-point energy unless they say so. PET-MAD ran with D3 dispersion. The slab is Co64Si64, with its lowest 64 atoms held, in a cell of 1.56 nm² by 30 Å, with a dipole correction. Its k-mesh is 2×2 shifted for structures and 2×2 shifted for energies, which are extrapolated from a Gaussian smearing of 0.2 eV. Each energy had a search for lower electronic states. rev-vdW-DF2's also tested for a magnet, and the other methods have spin only where it found one. In a bond or a structure the slab's atoms are marked (s) and the layer's (l), and z is from the slab's highest atom under the layer alone. Atoms count as bonded within 1.22 times the sum of their covalent radii plus 0.1 Å, and hollows of different stacking aren't told apart. Wavenumbers are with the slab held still, so by the reduced mass the stretch of a bond to one of its atoms is too low, by up to about half where that atom is much the lighter. The layer is held still too, so the stretch of a heavy atom's bond to one of its light atoms can be several times too low. The layer serves as the surface. Its atoms stay near their places in the lowest arrangement found in which all touch the slab, and none of the slab's moves by over about 1.8 Å. Each energy is taken against that layer alone. Whatever the equation names is added to the whole layer. Whether such a layer would form, or last at a process's temperature, isn't tested here.", "the_layer_alone_in_rev-vdW-DF2": {"copies_by_their_bonds": {"Si to 1 Co and 1 Si": 10, "Si to 2 Co and 2 Si": 4, "Si to 1 Co and 2 Si": 2, "Si to 2 Co and 3 Si": 2, "Si to 1 Si": 2}, "contacts_of_bonding_length_between_copies": {"Si–Si": 28}}, "known_errors": ["Against 9 binding energies of H, O and small molecules on Ru, Rh and Ir, derived from measurements, the mean absolute error was 0.33 eV (29% of the mean size) in rev-vdW-DF2, 0.49 (43%) in r²SCAN+rVV10, 0.33 (29%) in optB88-vdW and 0.29 (25%) in RPBE. In rev-vdW-DF2, all of them were too strong. RPBE's error is mostly that of NH₃ and two alkanes, which it binds too weakly or not at all. In rev-vdW-DF2, 7 differences between them of over 0.2 eV (0.61 on average) were 25% off, and 100% had the right sign. So rev-vdW-DF2 missed our pass mark (0.2 eV and 25%, with differences under 50% off and 85% right in sign). Trends between faces are barely tested. No measured case had a halogen, a precursor or a large ligand, or was on Mo or a compound.", "In all 26 whole reactions that were checked against tabulated enthalpies (of metal halides, carbonyls and RuO₄), all four methods put the way from the gaseous precursor to the film too far uphill, by a mean 1.6 to 1.9 eV a molecule (47% to 57% of the mean size). Their spread doesn't show this error, and how it's shared among the steps is unknown.", "That check is of clean faces. Among spectators only two values were checked, water's binding among O on Ru and CO's barrier to burning among O on Rh (with 0.44 of a layer, against the measured 0.5), and the mean absolute error was 0.18 eV (20% of the mean size) in rev-vdW-DF2, 0.33 (37%) in r²SCAN+rVV10, 0.18 (21%) in optB88-vdW and 0.27 (30%) in RPBE. These are too few for a pass.", "A lower arrangement may exist. A fragment that is no step's reactant has seldom had such a start.", "Of 161 random states and tops on covered faces, a search twice as long from another seed found one lower by over 0.1 eV for 29 (18%), by 1.12 eV at most, and only a higher one for 25. It found one for 1 of the 2 that had none.", "In 14 random cases with no spin in the narrower cells, VASP's r²SCAN+rVV10 gave the saddles' heights over their two ends within 0.008 eV of this program's on average (1.0% of their mean size), and 0.04 eV at worst."], "search": "The learned potential PET-MAD relaxed 112 starts, and then 96 changes to the lowest. The starts brought the free molecule down onto the layer, so a lower form may lie behind a barrier. Another learned potential relaxed the lowest again, with more starts. DFT relaxed 4 of the proposed structures.", "reaction": "CoH(PF3)4(g) → CoH(PF3)4*", "its_energy_eV": {"covered": {"rev-vdW-DF2": -0.69, "r²SCAN+rVV10": -0.7, "optB88-vdW": -0.91, "RPBE": 0.28, "range": "1.19 eV, 184% of their mean size (0.22 eV without RPBE)", "signs": "differ, but only by RPBE's"}, "clean": {"rev-vdW-DF2": -0.72, "r²SCAN+rVV10": -0.84, "optB88-vdW": -0.95, "RPBE": 0.58}}, "rise_from_the_clean_face_eV": {"rev-vdW-DF2": 0.03, "r²SCAN+rVV10": 0.14, "optB88-vdW": 0.04, "RPBE": -0.31, "range": "0.45 eV, 346% of their mean size (0.11 eV without RPBE)", "signs": "differ, but only by RPBE's"}, "in_rev-vdW-DF2": {"bonded": "no bond to the slab", "bonded_on_the_clean_face": "no bond to the slab", "bonds_to_the_slab_Å": "none, and the nearest contact is 2.26 Å", "own_bonds_Å": {"Co1–P3": 2.06, "F2–P3": 1.58, "P3–F4": 1.58, "P3–F5": 1.58, "Co1–P7": 2.07, "F6–P7": 1.58, "P7–F8": 1.59, "P7–F9": 1.58, "Co1–P11": 2.07, "F10–P11": 1.58, "P11–F12": 1.58, "P11–F13": 1.58, "Co1–P15": 2.08, "F14–P15": 1.57, "P15–F16": 1.58, "P15–F17": 1.57, "Co1–H18": 1.55}, "bader_charge_e": -0.24, "bader_charges_e": {"Co1": 0.0, "F2": -0.81, "P3": 2.36, "F4": -0.81, "F5": -0.79, "F6": -0.81, "P7": 2.35, "F8": -0.81, "F9": -0.79, "F10": -0.8, "P11": 2.37, "F12": -0.8, "F13": -0.79, "F14": -0.79, "P15": 2.39, "F16": -0.79, "F17": -0.79}, "work_function_eV": {"the_layer_alone": 4.61, "with_it": 4.78}, "wavenumbers_cm-1": "8 10 19 25 30 32 34 37 38 39 51 54 70 70 77 174 181 183 202 211 214 215 220 223 330 332 334 341 347 350 356 359 387 388 395 490 490 498 503 660 698 781 789 795 807 808 813 815 819 836 849 854 879 1513", "structure_Å": "Co1 0.00 0.00 5.63; F2 -3.03 0.80 5.29; P3 -2.03 -0.36 5.67; F4 -2.63 -1.46 4.69; F5 -2.76 -0.84 6.99; F6 0.71 -2.26 3.53; P7 1.20 -1.48 4.82; F8 2.65 -1.11 4.29; F9 1.62 -2.74 5.68; F10 1.76 2.29 4.35; P11 0.63 1.96 5.41; F12 -0.41 3.04 4.93; F13 1.23 2.77 6.63; F14 0.11 -1.66 8.33; P15 0.44 -0.28 7.65; F16 1.94 -0.14 8.13; F17 -0.22 0.67 8.72; H18 -0.36 0.26 4.15"}, "run_times": ["a search for a fragment's layers with the learned potential PET-MAD (160 atoms): 7,965 s on 16 vCPUs (AMD EPYC).", "anneals by molecular dynamics, and relaxations with a learned potential, and not DFT (148 atoms): 40 s on one shared H100.", "relaxations with a learned potential, and not DFT, 2 runs (148 to 166 atoms): 2 to 49 s each on one shared H100.", "rev-vdW-DF2 relaxation of a slab in our DFT code, 6 runs (148 to 166 atoms): 66 to 1,194 s each on 16 vCPUs (AMD EPYC, Intel Xeon).", "rev-vdW-DF2 single point on a slab in our DFT code, with a search for lower electronic states, 4 runs (148 to 166 atoms): 72 to 1,193 s each on 16 vCPUs (AMD EPYC, Intel Xeon).", "a search for a fragment's poses with the learned potential PET-MAD (166 atoms): 2,715 s on 16 vCPUs (AMD EPYC).", "r²SCAN+rVV10 single point on a slab in our DFT code, with a search for lower electronic states, 2 runs (148 to 166 atoms): 298 to 501 s each on 16 vCPUs (AMD EPYC, Intel Xeon).", "optB88-vdW single point on a slab in our DFT code, with a search for lower electronic states, 2 runs (148 to 166 atoms): 221 to 330 s each on 16 vCPUs (Intel Xeon).", "RPBE single point on a slab in our DFT code, with a search for lower electronic states, 2 runs (148 to 166 atoms): 85 to 88 s each on 16 vCPUs (AMD EPYC, Intel Xeon).", "rev-vdW-DF2 force constants of an adsorbate by finite differences in our DFT code, 3 runs (166 atoms): 1,400 to 3,997 s each on 16 vCPUs (AMD EPYC, Intel Xeon)."]}